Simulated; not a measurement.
{"formula": "ZnCo2O4", "space_group": "Fd-3m", "property": "the gap and the moments in a hybrid functional", "method": {"name": "a hybrid functional, starting from the crystal as relaxed in r²SCAN+U (U = 2.3 eV on Co)", "program": "dft", "settings": {"hybrid": "r2SCANh"}, "run_in": "r²SCANh", "as_run": ["The DFT code calculated the crystal as relaxed in r²SCAN+U, with no atom moved, in r²SCANh, which has 10% exact exchange at every range, with the rest of exchange and correlation from r²SCAN."], "in_general": "Bands and any moments are made self-consistent in the hybrid from the ground state's magnetic order, with atoms held and without spin–orbit coupling. The less a crystal screens, the more exact exchange it needs. In our tests against 125 nonmagnetic solids' measured gaps, HSE06 was mostly nearer where PBE0 gave under 5 eV, which averaged 0.5 too wide. PBE0 was nearer above. Beyond 6.5 eV both fell short. The DFT code gives the levels and the moments, and our own scripts find the band edges among them.", "caveats": ["If this gap lies between the filled and the empty d levels of Co, a hybrid may overstate it, since in pyrite HSE06 sets such levels over 1 eV farther apart than GW does (Zhang and Jiang, 2021, Front. Chem. 9, 747972)."]}, "structure": {"origin_choice": 2, "cell": {"a": 8.068}, "sites": [["Zn", "8a", 0.125, 0.125, 0.125], ["Co", "16d", 0.5, 0.5, 0.5], ["O", "32e", 0.2638, 0.2638, 0.2638]], "relaxed_in": "r²SCAN+U (U = 2.3 eV on Co)", "starting_structure": "a calculated one from the Materials Project"}, "values": {"band_gap_by_r²SCANh_in_eV": 3.15}, "notes_on_the_results": {"notes": ["The DFT code calculated the crystal as relaxed in r²SCAN+U, with no atom moved, in r²SCANh, which has 10% exact exchange at every range, with the rest of exchange and correlation from r²SCAN.", "Band gap (r²SCANh): 3.15 eV, indirect, from a point near k = (0.68, 0.68, 0) to a point near k = (0.89, 0, 0). The least direct gap is 3.18 eV, at a point near k = (0.89, 0, 0). If this gap lies between the filled and the empty d levels of Co, a hybrid may overstate it, since in pyrite HSE06 sets such levels over 1 eV farther apart than GW does (Zhang and Jiang, 2021, Front. Chem. 9, 747972). r²SCAN+U's own gap is 2.62 eV, and its least direct gap is 2.69 eV. Here k is in the reciprocal axes of the conventional cell."]}, "run_times": {"this_calculation": ["r²SCANh single point with band energies (14 atoms, 4×4×4 k-mesh, bands at 2 k-points): 10 s on 16 vCPUs (AMD EPYC)."]}}